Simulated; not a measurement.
{"formula": "CuUI6", "space_group": "C2", "property": "electric field gradients and quadrupole couplings", "method": {"name": "r²SCAN+U+rVV10 (U = 3 eV on Cu)", "program": "dft", "known_error": "In our tests on 74 crystals, none a known magnet or with a U, 83 quadrupole couplings lay typically 10% from the measured ones, but small ones can be far off, and in four salts with nearly degenerate d orbitals Fe's Mössbauer splittings were mostly 1.6 to 3 times too large."}, "notes": ["The gradients are for atoms at rest. Vzz is the tensor's principal value of largest size. A coupling is the size of eQVzz/h, for the isotope's tabulated quadrupole moment Q (Stone, IAEA, INDC(NDS)-0833, 2021). A site's number counts its element's sites in the structure's order.", "Spin–orbit coupling is left out, which can move the gradients at and beside U and I. In our tests it moved some heavy elements' by next to nothing, and Bi's in Bi₂Se₃ by over half.", "The gradients are those of the magnetic state, whose order, uneven filling of the orbitals or slight distortion can give a site a gradient or an asymmetry that the structure's symmetry forbids. Where it makes a site's atoms differ, the largest is given. An NQR line leaves out the hyperfine field of that order, which would split it.", "The remaining notes are on the crystal's structure and ground state.", "A partly filled 5f shell has several states in r²SCAN, and a calculation can end in one that is up to 0.1 eV per atom above the lowest, with another gap and another ranking of the magnetic orders.", "The ground state's moments on uranium are the spins alone, without the orbital moments that spin–orbit coupling brings. The real moments on uranium, and their order, may be quite different, or they may vanish.", "r²SCAN puts the filled 5f levels of uranium too high and the empty ones too low, so the real gap may be much wider than r²SCAN's, as it was by 1.5 to 2 eV in our tests of three dioxides.", "r²SCAN+U+rVV10 can choose the wrong magnetic order, or give one to a crystal that really has none."], "structure": {"cell": {"a": 7.176, "b": 12.891, "c": 6.846, "beta": 99.38}, "sites": [["Cu", "2a", 0, 0, 0], ["U", "2b", 0, 0.0812, 0.5], ["I", "4c", 0.1976, 0.9139, 0.7542], ["I", "4c", 0.2062, 0.2413, 0.739], ["I", "4c", 0.2106, 0.5822, 0.756]], "relaxed_in": "r²SCAN+U+rVV10 (U = 3 eV on Cu)", "starting_structure": "a calculated one, made by putting other elements into a structure from the Materials Project or the Crystallography Open Database and relaxing it with the learned potential PET-OMat"}, "values": {"sites": {"Cu": {"Vzz_1e21_V_per_m2": 2.26, "asymmetry": 0.64, "Vzz_axis": "along b", "isotope": "63Cu", "quadrupole_coupling_size_MHz": 12.0, "highest_NQR_line_MHz": 6.42}, "U": {"Vzz_1e21_V_per_m2": null}, "I1": {"Vzz_1e21_V_per_m2": -23.3, "asymmetry": 0.39, "isotope": "127I", "quadrupole_coupling_size_MHz": 387, "highest_NQR_line_MHz": 113}, "I2": {"Vzz_1e21_V_per_m2": 14.6, "asymmetry": 0.08, "isotope": "127I", "quadrupole_coupling_size_MHz": 242, "highest_NQR_line_MHz": 72.6}, "I3": {"Vzz_1e21_V_per_m2": -19.2, "asymmetry": 0.6, "isotope": "127I", "quadrupole_coupling_size_MHz": 319, "highest_NQR_line_MHz": 90.1}}}, "ground_state": {"method": "r²SCAN+U+rVV10", "program": "dft", "energy_above_hull_meV_per_atom": 0, "magnetic_order": "antiferromagnetic"}, "notes_on_the_results": {"notes": ["In 10²¹ V/m², Vzz comes out as −3.37 (asymmetry 0.55) at U. That isn't given as a value, since the f shell may be partly filled, and this calculation can't be relied on for which of its orbitals are filled.", "By Löwdin's projections, Cu's d orbitals hold 9.88 electrons, and dxy + dx²−y² − (dxz + dyz)/2 − dz² is −0.03, with z along the axis of Vzz. These counts move charge from anions to cations, so they compare only between sites with like neighbours, and to about 0.03 electron. A positive imbalance makes Vzz more positive, but uneven p orbitals, which aren't counted, often outweigh it."]}, "run_times": {"this_property": ["r²SCAN+U+rVV10 single point with electric field gradients (16 atoms, 64 k-points, spin-polarised): 52 s on 16 vCPUs (AMD EPYC).", "r²SCAN+U+rVV10 single point (16 atoms, 64 k-points, spin-polarised): 2.8 min on 16 vCPUs (Intel Xeon).", "Together these used 58 vCPU-minutes."]}}